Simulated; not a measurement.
{"formula": "Tl2Hg2UI6", "space_group": "C2/m", "property": "effective masses", "method": {"name": "r²SCAN+rVV10 without spin–orbit coupling or phonons, as the bare bands' conductivity masses, averaged over each edge's carriers at 300 K", "program": "The DFT code and BoltzTraP2 26.3.1"}, "notes": ["A carrier's mass is the harmonic mean over directions.", "The distance to the next band is the least at one k-point, among the states within 0.1 eV of the edge.", "The moments are held in their order, which a real crystal may have lost at 300 K. Another order, even of nearly the same energy, can halve or double a heavy mass.", "In reality an actinide's 5f bands are much changed by spin–orbit coupling and by correlation, which are left out, so the figures for any edge that is made of them are only a rough guide.", "The remaining notes are on the crystal's structure and ground state.", "A partly filled 5f shell has several states in r²SCAN, and a calculation can end in one that is up to 0.1 eV per atom above the lowest, with another gap and another ranking of the magnetic orders.", "The ground state's moments on uranium are the spins alone, without the orbital moments that spin–orbit coupling brings. The real moments on uranium, and their order, may be quite different, or they may vanish.", "r²SCAN puts the filled 5f levels of uranium too high and the empty ones too low, so the real gap may be much wider than r²SCAN's, as it was by 1.5 to 2 eV in our tests of three dioxides.", "r²SCAN+rVV10 can choose the wrong magnetic order, or give one to a crystal that really has none."], "caution": "Some of these results are doubtful; see the notes after them.", "structure": {"cell": {"a": 7.689, "b": 15.975, "c": 8.709, "beta": 119.07}, "sites": [["Tl", "4g", 0, 0.3218, 0], ["Hg", "4h", 0, 0.1792, 0.5], ["U", "2a", 0, 0, 0], ["I", "4i", 0.2204, 0, 0.7915], ["I", "8j", 0.2694, 0.1339, 0.241]], "relaxed_in": "r²SCAN+rVV10", "starting_structure": "a calculated one from the Alexandria database"}, "values": {"electron_mass_mₑ": 19, "electron_masses_by_direction_mₑ": {"at 5° from [101]": 9.4, "along b": 35, "at 4° from [10−1]": 41}, "electron_density_of_states_mass_mₑ": 10, "effective_density_of_conduction_states_at_300_K_per_cm3": 8.2e+20, "distance_to_the_next_conduction_band_of_its_spin_eV": 0.02, "hole_mass_mₑ": 2.2, "hole_masses_by_direction_mₑ": {"at 4° from c": 1.1, "along b": 3.5, "at 4° from the normal to the bc plane": 8.7}, "hole_density_of_states_mass_mₑ": 2.8, "effective_density_of_valence_states_at_300_K_per_cm3": 1.2e+20, "distance_to_the_next_valence_band_of_its_spin_eV": 0.06}, "ground_state": {"method": "r²SCAN+rVV10", "program": "dft", "energy_above_hull_meV_per_atom": 108, "magnetic_order": "antiferromagnetic"}, "notes_on_the_results": {"notes": ["The gap of these bands, 0.80 eV, is well under HSE06's, 1.69, so their edges may be other states than the real ones, or have other shapes.", "The magnetic cell is twice as large as the crystal's primitive cell. That folds the bands, so the next band can be the same one, brought from another wavevector.", "The remaining notes are on the crystal's structure and ground state.", "The crystal's relaxation moved far from the starting structure.", "The crystal's strongest bonds, judged by their lengths, formed layers before its relaxation, and now form a three-dimensional network.", "The spins lie 7.7 Å or more apart and hardly couple, so they would be paramagnetic at all but the lowest temperatures.", "The ground state's band edges weren't searched for again with spin–orbit coupling, so its gap with that may be too wide."], "on_the_method": {"known_error": "We have no test on magnets or on bands as narrow as its electrons', whose masses depend strongly on the functional, and whose real carriers often hop as small polarons."}}, "run_times": {"this_property": ["r²SCAN+rVV10 single point with band energies, 5 runs (22 atoms, 48 k-points, spin-polarised): from 89 s (bands at 24 k-points) to 5.4 min (bands at 320 k-points) on 16 vCPUs, summing to 16 min.", "BoltzTraP2, band interpolation and Boltzmann transport (22 atoms, 14 bands, 398 irreducible k-points): 3 s on 4 vCPUs (AMD EPYC).", "Together these used 4.2 vCPU-hours."]}}